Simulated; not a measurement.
{"formula": "MgSbS2Br", "space_group": "C2/m", "property": "Mössbauer parameters", "of": {"nucleus": "121Sb"}, "method": {"name": "r²SCAN+rVV10", "program": "dft", "known_error": "In our tests its isomer shifts missed 16 measured ones by 0.5 mm/s on average, and its quadrupole couplings missed 83 measured ones of various elements, three of them Sb's, by 10% in the median."}, "notes": ["The parameters are for atoms at rest. Velocities are for the γ ray of 37.13 keV. The coupling is eQVzz, for the ground level's tabulated quadrupole moment Q of −543 mb (Stone, IAEA, INDC(NDS)-0833, 2021).", "The isomer shift is against InSb, from the density at the nucleus by a straight line that is fitted to the measured shifts of 16 sites. In our tests that line put InSb itself at +0.47 mm/s, and not at zero. How well it ranks similar crystals hasn't been tested.", "Spin–orbit coupling is left out, which can move the gradients at and beside Sb. In our tests it moved some heavy elements' by next to nothing, and Bi's in Bi₂Se₃ by over half.", "The remaining notes are on the crystal's structure and ground state.", "The gap in r²SCAN+rVV10 is typically 20 to 30% too narrow, by our tests."], "structure": {"cell": {"a": 12.613, "b": 3.835, "c": 9.605, "beta": 91.29}, "sites": [["Mg", "2a", 0, 0, 0], ["Mg", "2c", 0, 0, 0.5], ["Sb", "4i", 0.2926, 0, 0.1909], ["S", "4i", 0.0736, 0, 0.7568], ["S", "4i", 0.3608, 0, 0.9508], ["Br", "4i", 0.3671, 0, 0.5674]], "relaxed_in": "r²SCAN+rVV10", "starting_structure": "a calculated one, made by putting other elements into a structure from the Materials Project or the Crystallography Open Database and relaxing it with the learned potential PET-OMat"}, "values": {"sites": {"Sb": {"isomer_shift_mm_per_s": -6.4, "quadrupole_coupling_mm_per_s": 9.95, "Vzz_1e21_V_per_m2": -22.7, "asymmetry": 0.08, "Vzz_axis": "at 26° to its shortest bond (to S)"}}}, "ground_state": {"method": "r²SCAN+rVV10", "program": "dft", "energy_above_hull_meV_per_atom": 0, "magnetic_order": "none"}, "notes_on_the_results": {"notes": ["By Löwdin's projections, Sb's valence shell holds 1.88 s and 2.32 p electrons, of which the p orbital along the axis of Vzz holds 0.89 electrons, and the two across it 0.72 each on average. These counts move charge from anions to cations, so they compare only between sites with like neighbours, and to about 0.03 electron. In our tests an imbalance of under 0.2 electron followed the gradient poorly. In a few test crystals an s electron was worth about −19 mm/s of shift, and a p electron +1."]}, "run_times": {"this_property": ["r²SCAN+rVV10 single point with electric field gradients (10 atoms, 160 k-points): 19 s on 4 vCPUs (Intel Xeon).", "r²SCAN+rVV10 single point (10 atoms, 160 k-points): 26 s on 4 vCPUs (Intel Xeon).", "Together these used 3.0 vCPU-minutes."]}}